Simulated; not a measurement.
{"formula": "Mg5Ni4Cu", "space_group": "P4/mmm", "property": "Bader charges", "method": {"name": "r²SCAN, with Bader's analysis of the density", "program": "our DFT code", "known_error": "In our tests on over 100 crystals, our DFT code's and VASP's mean charges of an element differed by 0.01 e in the median, and by about 0.3 e at most, in perchlorates, where our DFT code's match a calculation with all the electrons."}, "notes": ["Sites are numbered by element in the order of the structure's list, and are given only where an element's atoms differ by 0.05 e or more.", "A Bader charge is not an oxidation state: in a salt it's usually smaller, and in an alloy it also counts how the atoms share the space.", "Our own script averages the atoms' charges, and gives any maximum of the density on a bond between two like atoms of a non-metal or metalloid to those atoms.", "Electrons between the atoms, as in an electride, count as an atom's unless the density has a maximum there."], "caution": "The crystal's structure or ground state is in some doubt; see the notes after the results.", "structure": {"cell": {"a": 2.999, "c": 15.557}, "sites": [["Mg", "1a", 0, 0, 0], ["Mg", "2g", 0, 0, 0.196], ["Mg", "2g", 0, 0, 0.3932], ["Ni", "2h", 0.5, 0.5, 0.0974], ["Ni", "2h", 0.5, 0.5, 0.2934], ["Cu", "1d", 0.5, 0.5, 0.5]], "relaxed_in": "r²SCAN", "starting_structure": "a calculated one from the Alexandria database"}, "values": {"mean_charges_e": {"Mg": 1.56, "Ni": -1.6, "Cu": -1.4}, "charges_of_unlike_sites_e": {"Ni1": -1.56, "Ni2": -1.64}, "mean_basin_volumes_Å3": {"Mg": 5.4, "Ni": 22.4, "Cu": 23.1}}, "ground_state": {"method": "r²SCAN", "program": "our DFT code", "energy_above_hull_meV_per_atom": 60, "magnetic_order": "antiferromagnetic", "kind_of_order_is_decided_in_this_method": false}, "notes_on_the_results": {"notes": ["The remaining notes are on the crystal's structure and ground state.", "The magnetic order is undecided, since the lowest states are too close to rank with confidence. DFT often gives a metal weak moments that the real one lacks, so this one's may not be real."]}, "run_times": {"this_property": ["Our DFT code, r²SCAN single point with Bader charges (20 atoms, 338 k-points, spin-polarised): 1.7 min on 16 vCPUs (AMD EPYC)."]}}